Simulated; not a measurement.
{"formula": "CaRhPdP2", "space_group": "I-4m2", "property": "Bader charges", "method": {"name": "r²SCAN, with Bader's analysis of the density", "program": "our DFT code", "known_error": "In our tests on over 100 crystals, our DFT code's and VASP's mean charges of an element differed by 0.01 e in the median, and by about 0.3 e at most, in perchlorates, where our DFT code's match a calculation with all the electrons."}, "notes": ["A Bader charge is not an oxidation state: in a salt it's usually smaller, and in an alloy it also counts how the atoms share the space.", "Our own script averages the atoms' charges, and gives any maximum of the density on a bond between two like atoms of a non-metal or metalloid to those atoms.", "Electrons between the atoms, as in an electride, count as an atom's unless the density has a maximum there."], "values": {"mean_charges_e": {"Ca": 1.41, "Rh": -0.28, "Pd": -0.24, "P": -0.44}, "mean_basin_volumes_Å3": {"Ca": 12.4, "Rh": 17.4, "Pd": 16.8, "P": 16.8}}, "structure": {"cell": {"a": 4.062, "c": 9.711}, "sites": [["Ca", "2a", 0, 0, 0], ["Rh", "2c", 0, 0.5, 0.25], ["Pd", "2d", 0, 0.5, 0.75], ["P", "4e", 0, 0, 0.3884]], "relaxed_in": "r²SCAN", "starting_structure": "a calculated one from the Open Quantum Materials Database"}, "ground_state": {"method": "r²SCAN", "program": "our DFT code", "energy_above_hull_meV_per_atom": 63, "magnetic_order": "none"}, "run_times": {"this_property": ["Our DFT code, r²SCAN single point with Bader charges (5 atoms, 1,125 k-points): 17 s on 4 vCPUs (AMD EPYC)."]}}